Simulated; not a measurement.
{"formula": "Y2IrGe2", "space_group": "C2/m", "property": "surface energy and work function", "of": {"face": "(2 0 -1)", "termination": "Y, with YGe at 0.27 Å beneath it as cut"}, "method": {"name": "r²SCAN on a slab", "program": "dft", "known_error": "In our r²SCAN tests, work functions were 0.2 eV too low on average and up to 0.7 (37 faces of 16 crystals), and five elements' mean surface energies within 21% of measurement; compounds' are untested."}, "notes": ["The surface stress is rough: in our test on one face of a metal, it went from 0.8 to 1.9 N/m with the mesh and the thickness.", "The cut breaks 17.7 Y–Y (3.58 to 3.86 Å), 15.2 Y–Ge (3.08 to 3.26 Å), 5.1 Y–Ir (2.97 Å) and 2.5 Ge–Ge (2.82 Å) bonds per nm², for the two new faces together.", "The slab is bare and stoichiometric. A learned potential (PET-OMat) chose its cut and starting positions, from which r²SCAN relaxed it. A reconstruction may have been missed, and no other thickness was tried.", "The values leave out spin–orbit coupling."], "structure": {"cell": {"a": 10.506, "b": 4.291, "c": 10.315, "beta": 116.96}, "sites": [["Y", "4i", 0.0103, 0, 0.3315], ["Y", "4i", 0.1904, 0, 0.118], ["Ir", "4i", 0.2707, 0, 0.665], ["Ge", "4i", 0.3505, 0, 0.4462], ["Ge", "4i", 0.482, 0, 0.1156]], "relaxed_in": "r²SCAN", "starting_structure": "a calculated one, made by putting other elements into a structure from the Materials Project or the Crystallography Open Database and relaxing it with the learned potential PET-OMat", "slab": {"atoms": 30, "thickness_A": 15.7, "surface_cell": {"a": 4.29, "b": 9.46, "gamma": 76.9}}}, "values": {"surface_energy_J_per_m2": 1.0, "work_function_eV": 2.83, "tensile_surface_stress_averaged_over_directions_N_per_m": 1.2, "outer_atoms_move_out_from_slab_middle_A": {"Y": -0.18}}, "ground_state": {"method": "r²SCAN", "program": "dft", "energy_above_hull_meV_per_atom": 0, "magnetic_order": "none"}, "run_times": {"this_property": ["The learned potential PET-OMat, first guess at the structure, which DFT may not use (10 atoms): 16 s on 4 vCPUs (Intel Xeon).", "The learned potential PET-OMat, screening and relaxations of candidate slabs, 3 runs (at most 112 atoms): from 34 s (1 face) to 2.3 min (14 faces) on 16 vCPUs, summing to 3.7 min.", "r²SCAN relaxation in a fixed cell (30 atoms, 36 k-points, cell with vacuum, 5 steps): 97 s on 4 vCPUs (AMD EPYC 9R45).", "r²SCAN relaxation in a fixed cell, 2 runs (cell with vacuum): 44 s (20 atoms, 81 k-points, 5 steps) and 3.4 min (50 atoms, 16 k-points, 10 steps) on 16 vCPUs (Intel Xeon).", "r²SCAN single point, 3 runs: from 1.7 min (10 atoms, 1,014 k-points) to 3.2 min (10 atoms, 1,352 k-points) on 4 vCPUs, summing to 6.8 min.", "r²SCAN single point, 3 runs: from 40 s (20 atoms, 169 k-points, cell with vacuum) to 1.8 min (10 atoms, 1,116 k-points) on 16 vCPUs (Intel Xeon), summing to 4.0 min.", "Together these used 3.7 vCPU-hours.", "These runs were for 3 cuts of its faces together."]}}